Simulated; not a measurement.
{"formula": "FeGa2S4", "space_group": "P-3m1", "property": "band gap and magnetic moments under pressure", "method": {"name": "r²SCAN+rVV10, from cells of slightly less and more volume with the shape and atoms relaxed, at 0 K", "program": "dft", "known_error": "In our tests of r²SCAN on nine mostly stiff crystals without moments, the gap's dE/d ln V was on average 1.0 eV from the measured one and its dE/dP 7 meV per GPa, though a soft crystal's error per GPa can be many times that, and those tests say nothing of a magnet's slopes."}, "notes": ["Its molecules, chains or layers are only weakly bound to one another, so the modulus, and any slope per GPa, is rough.", "The remaining notes are on the crystal's structure and ground state.", "A real form can lie above another if it is made at high pressure or temperature. DFT can also misrank two forms, as r²SCAN puts rutile above anatase, and hcp Co above bcc.", "Without a U, the gap in r²SCAN+rVV10 of a compound with moments on an open d shell can be several times too narrow.", "r²SCAN+rVV10 can choose the wrong magnetic order, or give one to a crystal that really has none."], "caution": "Some of these results are doubtful; see the notes after them.", "values": {"gap_slope_with_pressure_meV_per_GPa": -9.0, "gap_slope_with_log_volume_eV": 0.36, "least_direct_gap_slope_with_log_volume_eV": 0.11, "log_moment_slope_with_log_volume": 0.05, "hydrostatic_bulk_modulus_GPa": 39.5}, "structure": {"cell": {"a": 3.638, "c": 12.181}, "sites": [["Fe", "1a", 0, 0, 0], ["Ga", "2d", "1/3", "2/3", 0.2864], ["S", "2d", "1/3", "2/3", 0.1059], ["S", "2d", "1/3", "2/3", 0.6305]], "relaxed_in": "r²SCAN+rVV10", "starting_structure": "a measured one from the Crystallography Open Database"}, "ground_state": {"method": "r²SCAN+rVV10", "program": "dft", "energy_above_hull_meV_per_atom": 27, "band_gap_eV": 0.65, "magnetic_order": "antiferromagnetic"}, "notes_on_the_results": {"notes": ["With 2% less and more volume (steps of 0.02 in ln V), and the shape and atoms relaxed, in the same magnetic order, the pressure changes by +0.90 and −0.68 GPa, which is a bulk modulus of 39.5 GPa. Each 1% of volume changes a by 0.20% and c by 0.59%.", "The r²SCAN+rVV10 gap changes by −7 meV when squeezed and by +7 meV when stretched, so dE/d ln V is 0.36 eV and dE/dP is −9.0 meV per GPa.", "The least direct gap changes by −6 meV when squeezed and by −1 meV when stretched, so its dE/d ln V is 0.11 eV and its dE/dP is −2.8 meV per GPa. The two sides differ, so that slope is rough.", "The integral of the spin density's size, which is 0.56 μB per atom, changes by −0.10% when squeezed and by +0.08% when stretched, so d ln m/d ln V is 0.05.", "A slope of under 1 eV in the volume is within the method's error, so even its sign is unsure.", "The remaining notes are on the crystal's structure and ground state.", "The crystal lies 27 meV per atom above another structure of this formula, one from our own calculations in space group P-42m.", "In its magnetic order, a distortion shifts atoms by up to 0.07 Å, which is averaged out in the structure that is given."]}, "run_times": {"this_property": ["r²SCAN+rVV10 relaxation in a fixed cell, 9 runs (28 atoms, 84 k-points, spin-polarised): from 41 s (1 step) to 2.0 min (5 steps) on 16 vCPUs (AMD EPYC), summing to 13 min.", "r²SCAN+rVV10 single point with band energies, 3 runs (28 atoms, 84 k-points, spin-polarised): from 44 s to 52 s (both of those: bands at 20 k-points) on 16 vCPUs (AMD EPYC), summing to 2.4 min.", "Together these used 4.1 vCPU-hours."]}}